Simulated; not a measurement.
{"formula": "SnVF2", "space_group": "C2/m", "property": "magnetic ground state among collinear orders", "method": {"name": "r²SCAN+U+rVV10 (U = 1 eV on V)", "program": "dft", "known_error": "On oxides and halides with a U in our tests, it told rightly whether a magnet has a net moment or is an antiferromagnet in 158 of 184, missed measured ordered moments by 0.3 μB on average, and gave an order to 10 of 11 that really have none. Its competing phases and elements may have used any of our builds. Put on one zero, their energies agreed within 0.13 meV per atom in nine of ten, but about one magnetic run in fifty ended in another state."}, "notes": ["The moments are spins alone, and a site's is that within a sphere whose radius is about 0.4 of its atom's shortest bond.", "The values with spin–orbit coupling rest on a further run, with no atom moved and the spins started along c. All the others leave it out.", "With a U, an order of the d orbitals can distort a crystal far more than it really does."], "caution": "Some of these results are doubtful; see the notes after them.", "values": {"magnetic_order": "antiferromagnetic", "kind_of_order_is_decided_in_this_method": true, "net_moment_μB_per_formula_unit": 0.0, "site_moments_μB": {"V": [2.26, -2.26]}, "with_spin_orbit": {"sizes_of_spin_moments_μB": {"V": 2.26}}, "without_it_on_the_same_k_points": {"sizes_of_spin_moments_μB": {"V": 2.26}}, "list_of_orders": [{"order": "spins opposed in all of the V–V pairs at 3.17 Å and all at 8.74 Å", "energy_meV_per_magnetic_atom": -25}, {"order": "the ground state's order (spins opposed in all of the V–V pairs at 3.17 Å and none at 8.74 Å)", "energy_meV_per_magnetic_atom": -24}, {"order": "spins opposed in half of the V–V pairs at 3.17 Å and half at 8.74 Å", "energy_meV_per_magnetic_atom": -15.4}, {"order": "parallel spins", "energy_meV_per_magnetic_atom": 0}]}, "structure": {"cell": {"a": 5.451, "b": 3.22, "c": 8.767, "beta": 102.74}, "sites": [["Sn", "2a", 0, 0, 0], ["V", "2d", 0, 0.5, 0.5], ["F", "4i", 0.2036, 0, 0.6148]], "relaxed_in": "r²SCAN+U+rVV10 (U = 1 eV on V)", "starting_structure": "a calculated one from the Alexandria database"}, "ground_state": {"method": "r²SCAN+U+rVV10", "program": "dft", "energy_above_hull_meV_per_atom": 268}, "notes_on_the_results": {"notes": ["By their coarse meshes of k-points, the list's energies can be several meV off.", "The crystal's relaxation began in space group R-3m with 4 atoms in the primitive cell, and didn't keep that symmetry.", "Spins are opposed in all of the V–V pairs at 3.17 Å and in none at 3.22 Å.", "This is the lowest state found from 18 collinear starts. The list's distances and energies, per V, are from rougher runs with fewer k-points, on one structure close to the final one. With the two compared states relaxed and with the full k-points, this state lies 22 meV per V below parallel spins. The order that is lowest in the list ends 1.2 meV per V above this one. The list leaves out further states, from +0.8 up.", "A start with parallel spins that is relaxed from this order's structure ends 7.7 meV per V above it. So the larger difference holds a change of structure, and isn't only a coupling of the spins.", "The electrons with a U may settle in several states, and this is the lowest that a search found in this cell. The orbitals with a U have less symmetry than the starting structure, and the atoms were free to follow.", "The crystal comes out as a metal with its U, which suits insulators: a U favours moments, and an order of charges or orbitals that would open a gap can be missed."]}}